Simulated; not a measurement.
{"formula": "Ti2Ni3Zn", "space_group": "P-3m1", "property": "electric field gradients and quadrupole couplings", "method": {"name": "r²SCAN", "program": "our DFT code", "known_error": "In our tests on 74 crystals, none a known magnet or with a U, 83 quadrupole couplings lay typically 10% from the measured ones, but small ones can be far off, and in four salts with nearly degenerate d orbitals Fe's Mössbauer splittings were mostly 1.6 to 3 times too large."}, "notes": ["The gradients are for atoms at rest. Vzz is the tensor's principal value of largest size. A coupling is the size of eQVzz/h, for the isotope's tabulated quadrupole moment Q (Stone, IAEA, INDC(NDS)-0833, 2021). A site's number counts its element's sites in the structure's order.", "The gradients are those of the magnetic state, whose order, uneven filling of the orbitals or slight distortion can give a site a gradient or an asymmetry that the structure's symmetry forbids. Where it makes a site's atoms differ, the largest is given. An NQR line leaves out the hyperfine field of that order, which would split it."], "caution": "Some of these results are doubtful; see the notes after them.", "values": {"sites": {"Ti1": {"Vzz_1e21_V_per_m2": -0.16, "asymmetry": 0.02, "isotope": "49Ti", "quadrupole_coupling_size_MHz": 0.941, "highest_NQR_line_MHz": 0.202}, "Ti2": {"Vzz_1e21_V_per_m2": 1.65, "asymmetry": 0.01, "isotope": "49Ti", "quadrupole_coupling_size_MHz": 9.85, "highest_NQR_line_MHz": 2.11}, "Ti3": {"Vzz_1e21_V_per_m2": -0.99, "asymmetry": 0.01, "isotope": "49Ti", "quadrupole_coupling_size_MHz": 5.9, "highest_NQR_line_MHz": 1.27}, "Ni1": {"Vzz_1e21_V_per_m2": 0.29, "asymmetry": 0.06, "isotope": "61Ni", "quadrupole_coupling_size_MHz": 1.14, "highest_NQR_line_MHz": 0.568}, "Ni2": {"Vzz_1e21_V_per_m2": 0.6, "asymmetry": 0.03, "isotope": "61Ni", "quadrupole_coupling_size_MHz": 2.35, "highest_NQR_line_MHz": 1.17}, "Ni3": {"Vzz_1e21_V_per_m2": 0.08, "asymmetry": 0.06, "isotope": "61Ni", "quadrupole_coupling_size_MHz": 0.325, "highest_NQR_line_MHz": 0.162}, "Zn": {"Vzz_1e21_V_per_m2": 0.46, "asymmetry": 0.05, "Vzz_axis": "along c (towards a neighbouring Ni)", "isotope": "67Zn", "quadrupole_coupling_size_MHz": 1.35, "highest_NQR_line_MHz": 0.404}}}, "structure": {"cell": {"a": 4.149, "c": 10.213}, "sites": [["Ti", "1a", 0, 0, 0], ["Ti", "1b", 0, 0, 0.5], ["Ti", "2d", "1/3", "2/3", 0.1803], ["Ni", "2c", 0, 0, 0.2471], ["Ni", "2d", "1/3", "2/3", 0.4224], ["Ni", "2d", "1/3", "2/3", 0.928], ["Zn", "2d", "1/3", "2/3", 0.6669]], "relaxed_in": "r²SCAN", "starting_structure": "a calculated one from the Alexandria database"}, "ground_state": {"method": "r²SCAN", "program": "our DFT code", "energy_above_hull_meV_per_atom": 28, "magnetic_order": "antiferromagnetic", "kind_of_order_is_decided_in_this_method": false}, "notes_on_the_results": {"notes": ["The gradient at Ni1, Ni2 and Ni3 is less sure than the known error says. In our repeats of gradients over 0.3 × 10²¹ V/m² that passed our other checks, our DFT code's and VASP's sizes differed by over a quarter at 17 of 48 sites of Ni and 12 of 44 of Ir, against 4% of all others.", "At Ti1, Ti2, Ti3, Ni1, Ni2 and Ni3, a coarser mesh of k-points may change the gradient by up to a quarter, or by 0.04 × 10²¹ V/m² where it is small.", "The remaining notes are on the crystal's structure and ground state.", "The magnetic order is undecided, since the lowest states are too close to rank with confidence. Only some starts reach its moments, and DFT often gives such a metal moments that the real one lacks, so this one's may not be real."]}, "run_times": {"this_property": ["Our DFT code, r²SCAN single point with electric field gradients, 2 runs (24 atoms, spin-polarised): 2.4 min (288 k-points) and 3.5 min (675 k-points) on 16 vCPUs (AMD EPYC)."]}}